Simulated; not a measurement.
{"series": "on amorphous SiO₂ with 4.1 OH per nm²: SiMe(OMe)₃ loses one OMe after another, the first as it arrives from the gas", "what_changes": "the number of ligands already lost", "about": "These values are gathered from the members' own records, and the series may have further members that aren't given here. A pair of members is compared in the methods that have both. The methods disagree on it if two put it in opposite orders, each by more than any stated margin, and it's otherwise too close to tell if one is within that margin. Signs are counted likewise. A percentage is null where the mean size is within the margin. Agreement between methods doesn't show that they're right.", "quantities": [{"quantity": "the barrier from the lowest earlier minimum on the surface to the saddle, in eV", "methods_and_checks": ["Plane-wave PAW DFT on slabs in VASP 6.6.1, with no zero-point terms. A learned potential proposed the structures, r²SCAN+rVV10 converged them, and any other method is a single point on those. This sort of step missed our check against measurements. Against 4 measured apparent activation energies, of silanes with silica's OH and of water with Al–CH₃, with zero-point terms added, r²SCAN+rVV10 was off by 0.27 eV on average (31% of their mean size), and too low in 2. On the same structures the error was 0.26 eV (30%) in HSE06-D3(BJ), 0.28 eV (33%) in rev-vdW-DF2, 0.48 eV (56%) in RPBE. Of 5 differences over 0.3 eV between those cases, r²SCAN+rVV10 had the right sign in 3, and was off by 0.45 eV (55%) on average. One reference was measured in supercritical CO₂, and one is our slope through two measured rates. No barrier of a metal precursor, or on a nitride, was checked. As a rough test of energies, one molecule's ligand exchanges in r²SCAN+rVV10 released this share of a whole cycle's measured heat, which includes the film's condensation: 72% for Al₂O₃. These checks, and any counts of repeated searches, are from calculations in our DFT code, another code. On our DFT code's structures for 81 cases, VASP's barriers and energies differed from that code's by a mean 0.016 eV in r²SCAN+rVV10 (1.4% of their mean size), by 0.009 eV or less in HSE06-D3(BJ) and RPBE (under 1%), and by 0.031 eV in rev-vdW-DF2 (3%). In the 38 quickest of 64 cases that were repeated whole, r²SCAN+rVV10's values differed by a median 0.013 eV (1%). But three of those searches ended with another path or site, and had values up to fourfold, or 1.5 eV, apart. RPBE has no dispersion term, so can put a state that dispersion binds, as it does a large adsorbed molecule, far too high. The methods' agreement is therefore also counted without it. A value “on a cluster” is a hybrid's on the slab, corrected to the named method on a cluster that is cut from it, and so isn't independent of that hybrid's."], "members": [{"member": "0", "note": "It lies at whichever site of one amorphous patch its own search chose, so a difference from another member can be that of their sites.", "r²SCAN+rVV10": 1.28, "CCSD(T) on a cluster": 1.43, "HSE06-D3(BJ)": 1.35, "rev-vdW-DF2": 1.21, "RPBE": 1.03, "ωB97M-V on a cluster": 1.37}, {"member": "1", "note": "Its first exchange was kept to paired silanols, and so may be at another site than that exchange's own record has. It lies at whichever site of one amorphous patch its own search chose, so a difference from another member can be that of their sites.", "r²SCAN+rVV10": 1.19, "CCSD(T) on a cluster": 1.42, "HSE06-D3(BJ)": 1.33, "rev-vdW-DF2": 1.12, "RPBE": 1.51, "ωB97M-V on a cluster": 1.39}], "agreement": {"margin": 0.03, "all methods but CCSD(T) on a cluster and RPBE and ωB97M-V on a cluster": {"on_each_member's_sign": {"agree": 2, "disagree": 0}, "on_each_pair's_order": {"agree": 0, "disagree": 0, "too_close_to_tell": 1}}, "all methods": {"on_each_member's_sign": {"agree": 2, "disagree": 0}, "on_each_pair's_order": {"agree": 0, "disagree": 1}}, "HSE06-D3(BJ) against r²SCAN+rVV10": {"on_each_member's_sign": {"agree": 2, "disagree": 0}, "on_each_pair's_order": {"agree": 0, "disagree": 0, "too_close_to_tell": 1}, "mean_difference": 0.105, "mean_absolute_difference_as_percent_of_the_mean_size": 8.5, "mean_absolute_difference_in_changes_between_members_as_percent_of_their_mean_size": 77.8}, "rev-vdW-DF2 against r²SCAN+rVV10": {"on_each_member's_sign": {"agree": 2, "disagree": 0}, "on_each_pair's_order": {"agree": 1, "disagree": 0}, "mean_difference": -0.07, "mean_absolute_difference_as_percent_of_the_mean_size": 5.7, "mean_absolute_difference_in_changes_between_members_as_percent_of_their_mean_size": 0.0}, "CCSD(T) on a cluster against r²SCAN+rVV10": {"on_each_member's_sign": {"agree": 2, "disagree": 0}, "on_each_pair's_order": {"agree": 0, "disagree": 0, "too_close_to_tell": 1}, "mean_difference": 0.19, "mean_absolute_difference_as_percent_of_the_mean_size": 15.4, "mean_absolute_difference_in_changes_between_members_as_percent_of_their_mean_size": 88.9}, "RPBE against r²SCAN+rVV10": {"on_each_member's_sign": {"agree": 2, "disagree": 0}, "on_each_pair's_order": {"agree": 0, "disagree": 1}, "mean_difference": 0.035, "mean_absolute_difference_as_percent_of_the_mean_size": 23.1, "mean_absolute_difference_in_changes_between_members_as_percent_of_their_mean_size": 633.3}, "ωB97M-V on a cluster against r²SCAN+rVV10": {"on_each_member's_sign": {"agree": 2, "disagree": 0}, "on_each_pair's_order": {"agree": 0, "disagree": 0, "too_close_to_tell": 1}, "mean_difference": 0.145, "mean_absolute_difference_as_percent_of_the_mean_size": 11.7, "mean_absolute_difference_in_changes_between_members_as_percent_of_their_mean_size": 122.2}}}, {"quantity": "the largest rise on the whole way from the reactants to the products, any desorption included, in eV", "methods_and_checks": ["Plane-wave PAW DFT on slabs in VASP 6.6.1, with no zero-point terms. A learned potential proposed the structures, r²SCAN+rVV10 converged them, and any other method is a single point on those. This sort of step missed our check against measurements. Against 4 measured apparent activation energies, of silanes with silica's OH and of water with Al–CH₃, with zero-point terms added, r²SCAN+rVV10 was off by 0.27 eV on average (31% of their mean size), and too low in 2. On the same structures the error was 0.26 eV (30%) in HSE06-D3(BJ), 0.28 eV (33%) in rev-vdW-DF2, 0.48 eV (56%) in RPBE. Of 5 differences over 0.3 eV between those cases, r²SCAN+rVV10 had the right sign in 3, and was off by 0.45 eV (55%) on average. One reference was measured in supercritical CO₂, and one is our slope through two measured rates. No barrier of a metal precursor, or on a nitride, was checked. As a rough test of energies, one molecule's ligand exchanges in r²SCAN+rVV10 released this share of a whole cycle's measured heat, which includes the film's condensation: 72% for Al₂O₃. These checks, and any counts of repeated searches, are from calculations in our DFT code, another code. On our DFT code's structures for 81 cases, VASP's barriers and energies differed from that code's by a mean 0.016 eV in r²SCAN+rVV10 (1.4% of their mean size), by 0.009 eV or less in HSE06-D3(BJ) and RPBE (under 1%), and by 0.031 eV in rev-vdW-DF2 (3%). In the 38 quickest of 64 cases that were repeated whole, r²SCAN+rVV10's values differed by a median 0.013 eV (1%). But three of those searches ended with another path or site, and had values up to fourfold, or 1.5 eV, apart. RPBE has no dispersion term, so can put a state that dispersion binds, as it does a large adsorbed molecule, far too high. The methods' agreement is therefore also counted without it. A value “on a cluster” is a hybrid's on the slab, corrected to the named method on a cluster that is cut from it, and so isn't independent of that hybrid's."], "members": [{"member": "0", "note": "It lies at whichever site of one amorphous patch its own search chose, so a difference from another member can be that of their sites.", "r²SCAN+rVV10": 1.28, "CCSD(T) on a cluster": 1.43, "HSE06-D3(BJ)": 1.35, "rev-vdW-DF2": 1.21, "RPBE": 1.16, "ωB97M-V on a cluster": 1.37}, {"member": "1", "note": "Its first exchange was kept to paired silanols, and so may be at another site than that exchange's own record has. It lies at whichever site of one amorphous patch its own search chose, so a difference from another member can be that of their sites.", "r²SCAN+rVV10": 1.19, "CCSD(T) on a cluster": 1.42, "HSE06-D3(BJ)": 1.33, "rev-vdW-DF2": 1.12, "RPBE": 1.51, "ωB97M-V on a cluster": 1.39}], "agreement": {"margin": 0.03, "all methods but CCSD(T) on a cluster and RPBE and ωB97M-V on a cluster": {"on_each_member's_sign": {"agree": 2, "disagree": 0}, "on_each_pair's_order": {"agree": 0, "disagree": 0, "too_close_to_tell": 1}}, "all methods": {"on_each_member's_sign": {"agree": 2, "disagree": 0}, "on_each_pair's_order": {"agree": 0, "disagree": 1}}, "HSE06-D3(BJ) against r²SCAN+rVV10": {"on_each_member's_sign": {"agree": 2, "disagree": 0}, "on_each_pair's_order": {"agree": 0, "disagree": 0, "too_close_to_tell": 1}, "mean_difference": 0.105, "mean_absolute_difference_as_percent_of_the_mean_size": 8.5, "mean_absolute_difference_in_changes_between_members_as_percent_of_their_mean_size": 77.8}, "rev-vdW-DF2 against r²SCAN+rVV10": {"on_each_member's_sign": {"agree": 2, "disagree": 0}, "on_each_pair's_order": {"agree": 1, "disagree": 0}, "mean_difference": -0.07, "mean_absolute_difference_as_percent_of_the_mean_size": 5.7, "mean_absolute_difference_in_changes_between_members_as_percent_of_their_mean_size": 0.0}, "CCSD(T) on a cluster against r²SCAN+rVV10": {"on_each_member's_sign": {"agree": 2, "disagree": 0}, "on_each_pair's_order": {"agree": 0, "disagree": 0, "too_close_to_tell": 1}, "mean_difference": 0.19, "mean_absolute_difference_as_percent_of_the_mean_size": 15.4, "mean_absolute_difference_in_changes_between_members_as_percent_of_their_mean_size": 88.9}, "RPBE against r²SCAN+rVV10": {"on_each_member's_sign": {"agree": 2, "disagree": 0}, "on_each_pair's_order": {"agree": 0, "disagree": 1}, "mean_difference": 0.1, "mean_absolute_difference_as_percent_of_the_mean_size": 17.8, "mean_absolute_difference_in_changes_between_members_as_percent_of_their_mean_size": 488.9}, "ωB97M-V on a cluster against r²SCAN+rVV10": {"on_each_member's_sign": {"agree": 2, "disagree": 0}, "on_each_pair's_order": {"agree": 0, "disagree": 0, "too_close_to_tell": 1}, "mean_difference": 0.145, "mean_absolute_difference_as_percent_of_the_mean_size": 11.7, "mean_absolute_difference_in_changes_between_members_as_percent_of_their_mean_size": 122.2}}}, {"quantity": "the reaction energy, in eV", "methods_and_checks": ["Plane-wave PAW DFT on slabs in VASP 6.6.1, with no zero-point terms. A learned potential proposed the structures, r²SCAN+rVV10 converged them, and any other method is a single point on those. This sort of step missed our check against measurements. Against 4 measured apparent activation energies, of silanes with silica's OH and of water with Al–CH₃, with zero-point terms added, r²SCAN+rVV10 was off by 0.27 eV on average (31% of their mean size), and too low in 2. On the same structures the error was 0.26 eV (30%) in HSE06-D3(BJ), 0.28 eV (33%) in rev-vdW-DF2, 0.48 eV (56%) in RPBE. Of 5 differences over 0.3 eV between those cases, r²SCAN+rVV10 had the right sign in 3, and was off by 0.45 eV (55%) on average. One reference was measured in supercritical CO₂, and one is our slope through two measured rates. No barrier of a metal precursor, or on a nitride, was checked. As a rough test of energies, one molecule's ligand exchanges in r²SCAN+rVV10 released this share of a whole cycle's measured heat, which includes the film's condensation: 72% for Al₂O₃. These checks, and any counts of repeated searches, are from calculations in our DFT code, another code. On our DFT code's structures for 81 cases, VASP's barriers and energies differed from that code's by a mean 0.016 eV in r²SCAN+rVV10 (1.4% of their mean size), by 0.009 eV or less in HSE06-D3(BJ) and RPBE (under 1%), and by 0.031 eV in rev-vdW-DF2 (3%). In the 38 quickest of 64 cases that were repeated whole, r²SCAN+rVV10's values differed by a median 0.013 eV (1%). But three of those searches ended with another path or site, and had values up to fourfold, or 1.5 eV, apart. RPBE has no dispersion term, so can put a state that dispersion binds, as it does a large adsorbed molecule, far too high. The methods' agreement is therefore also counted without it. A value “on a cluster” is a hybrid's on the slab, corrected to the named method on a cluster that is cut from it, and so isn't independent of that hybrid's."], "members": [{"member": "0", "note": "It lies at whichever site of one amorphous patch its own search chose, so a difference from another member can be that of their sites.", "r²SCAN+rVV10": -0.9, "HSE06-D3(BJ)": -1.01, "rev-vdW-DF2": -0.89, "RPBE": -0.28}, {"member": "1", "note": "Its first exchange was kept to paired silanols, and so may be at another site than that exchange's own record has. It lies at whichever site of one amorphous patch its own search chose, so a difference from another member can be that of their sites.", "r²SCAN+rVV10": 0.68, "CCSD(T) on a cluster": 0.67, "HSE06-D3(BJ)": 0.69, "rev-vdW-DF2": 0.66, "RPBE": 0.29, "ωB97M-V on a cluster": 0.69}], "agreement": {"margin": 0.03, "all methods but RPBE and CCSD(T) on a cluster and ωB97M-V on a cluster": {"on_each_member's_sign": {"agree": 2, "disagree": 0}, "on_each_pair's_order": {"agree": 1, "disagree": 0}}, "all methods": {"on_each_member's_sign": {"agree": 2, "disagree": 0}, "on_each_pair's_order": {"agree": 1, "disagree": 0}}, "HSE06-D3(BJ) against r²SCAN+rVV10": {"on_each_member's_sign": {"agree": 2, "disagree": 0}, "on_each_pair's_order": {"agree": 1, "disagree": 0}, "mean_difference": -0.05, "mean_absolute_difference_as_percent_of_the_mean_size": 7.6, "mean_absolute_difference_in_changes_between_members_as_percent_of_their_mean_size": 7.6}, "rev-vdW-DF2 against r²SCAN+rVV10": {"on_each_member's_sign": {"agree": 2, "disagree": 0}, "on_each_pair's_order": {"agree": 1, "disagree": 0}, "mean_difference": -0.005, "mean_absolute_difference_as_percent_of_the_mean_size": 1.9, "mean_absolute_difference_in_changes_between_members_as_percent_of_their_mean_size": 1.9}, "RPBE against r²SCAN+rVV10": {"on_each_member's_sign": {"agree": 2, "disagree": 0}, "on_each_pair's_order": {"agree": 1, "disagree": 0}, "mean_difference": 0.115, "mean_absolute_difference_as_percent_of_the_mean_size": 63.9, "mean_absolute_difference_in_changes_between_members_as_percent_of_their_mean_size": 63.9}}}]}